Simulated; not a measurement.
{"material": "Pnma Co₂Si(001) on Pm-3m K₃OI(100)", "family": "metals on semiconductors and insulators", "design": {"substrate": "K3OI", "film": "Co2Si", "fit": 1}, "method": "One abrupt interface between two stoichiometric slabs in vacuum, at 0 K, with the film strained to the substrate. Indices are on the axes of each space group's standard setting. Each crystal was relaxed beforehand in r²SCAN+rVV10 in VASP. The learned potential PET-MAD ranked its faces and endings, and with D3 chose the arrangement, and but for magnetic metals and some other magnets set the film's thinning and inner displacements and each slab's far face, which DFT holds as they are. r²SCAN+rVV10 in our DFT code (PAW, 480 eV, dipole correction) relaxed up to 6 Å on each side of the interface, and the same atoms of each slab alone, for up to three pairs of endings. The values are those of the pair with the highest work of separation less the cost of its two cuts, which is the potential's less what the bare slabs gain in DFT. Band edges are those of the unstrained bulk crystals in HSE06, plus any spin–orbit shift from r²SCAN in VASP, lined up by the atoms' potentials in each slab's middle, and followed to the interface along any field there.", "check_against_measurements": {"summary": "The barriers were compared with published measurements on 249 pairs, whatever face was measured and with a pair's two barriers related by its measured gap, and were 0.45 eV off for electrons and 0.53 for holes (root mean square), with the largest misses on wide gaps. Their differences between two substrates under one metal beat predicting none, though for electrons only narrowly without the gaps of over 5 eV, but those between two metals on one substrate didn't: they were 0.44 eV off against 0.38, though 70% of those measured at 0.2 eV or more had the right sign. The works were compared with those of 62 pairs, mostly from liquid drops on ceramics or glass and then raised by 28% (the median by which the solid metals' calculated surface energies exceed their liquids' measured surface tensions), and were 0.76 J/m² too high on average, most of all on nitrides, SiC and diamond, and their differences were worse than predicting none (1.04 against 0.54 J/m²). The dipole is unchecked. Where two metals' barriers were calculated to differ by 0.65 eV or more, the measured difference was typically a third of that, so a ranking of metals is the calculation's, and may not hold in real contacts. The 25 electron barriers that were calculated at 0.6 eV or less, with 1.5 eV or more for holes, were 0.5 eV too low on average. About a fifth of the library was added after this comparison: most of its magnets, ordered alloys and semimetals, every crystal of over 24 atoms, and those with Pr, Nd or a noble gas. Eleven electron barriers with those metals, seven of them Cr's, were then 0.77 eV off, or 0.43 without Cr on BN, which was 2.2 eV too low. Three more were stopped unfinished.", "properties": {"electron barrier": {"bar": "missed, with an error in a change of substrate of 0.63 eV, against a bar of 0.40 and 1.31 for predicting no change", "least_change_taken_as_resolved": "0.65 eV"}, "hole barrier": {"bar": "missed, with an error in a change of substrate of 0.80 eV, against a bar of 0.40 and 1.71 for predicting no change", "least_change_taken_as_resolved": "0.8 eV"}}, "failed": {"a barrier's change between two metals on one substrate": "an error of 0.44 eV, against a bar of 0.40 and 0.38 for predicting no change", "work of separation": "an error in a change of 1.04 J/m², against a bar of 0.45 and 0.54 for predicting no change"}}, "known_limit": "Against measurements of liquid metals on crystals with a gap, this method's works of separation did worse than predicting no change. They are those of ideal, clean faces, and can be many times the measured ones, above all on diamond, SiC and nitrides.", "warnings": ["Co₂Si is taken to have no magnetic order, and so has no spin here, whether or not r²SCAN would give it a moment.", "Nothing tests how far the two crystals would react in time, or whether this interface could be grown. Other faces, endings or oxygen contents can give very different values."], "caution": "Some of these results are doubtful; see the notes after them.", "substrate": {"formula": "K3OI", "space_group": "Pm-3m", "lattice_lengths_A": [5.258, 5.258, 5.258], "face": "(100)", "cells_in_the_ending": 1, "outer_planes_before_relaxing": "K₂O, KI at 2.6 Å", "on_the_relaxed_bare_face": "each element's outermost atom lies at a depth of 0.0 Å for K, 0.2 Å for O and 2.7 Å for I", "hse06_gap_eV": 2.36, "r2scan_rvv10_gap_without_spin_orbit_coupling_eV": 1.57, "spin_orbit_coupling_included": true, "bare_ionisation_energy_eV": 3.18, "bare_electron_affinity_eV": 0.82}, "film": {"formula": "Co2Si", "space_group": "Pnma", "lattice_lengths_A": [4.798, 3.659, 6.982], "face": "(001)", "cells_in_the_ending": 1, "outer_planes_before_relaxing": "CoSi, Co at 1.1 Å, Co at 1.5 Å, CoSi at 2.4 Å", "on_the_relaxed_bare_face": "each element's outermost atom lies at a depth of 0.0 Å for Co and 0.2 Å for Si", "note": "The lattice lengths are the unstrained crystal's, and the bare levels the strained film's.", "bare_work_function_eV": 4.83}, "fit": "6 cells of Co₂Si(001) on 4 of K₃OI(100), with [010] along [011], in 110.6 Å² and 224 atoms; the film is strained by +3.3% and +1.6% in the plane and −1.5% along its normal", "values": {"electron_barrier_eV": -0.14, "hole_barrier_eV": 2.5, "work_of_separation_J_per_m2": 1.74, "shortest_distance_across_A": 1.71, "interface_dipole_eV": 4.15}, "standard_errors": {"electron_barrier_eV": 0.2, "hole_barrier_eV": 0.2, "interface_dipole_eV": 0.2}, "definitions": {"electron_barrier_eV": "The substrate's conduction edge less the Fermi level.", "hole_barrier_eV": "The Fermi level less the substrate's valence edge.", "work_of_separation_J_per_m2": "The energy to part the interface into two relaxed slabs, with the film still strained.", "shortest_distance_across_A": "The shortest distance between an atom of the substrate and one of the film.", "interface_dipole_eV": "How far joining raises the film's levels against the substrate's, from where a common vacuum level puts them.", "standard_errors": "Rough allowances for tied endings, a field in a slab, charge in r²SCAN's bands or a semimetal's gap on the k-mesh. They aren't statistical, and leave out the method's own error."}, "search": ["the learned potential PET-MAD, with D3's dispersion, relaxed 32 placings of 2 pairs of endings, and has a work of separation of 1.88 J/m² for this one", "K₃OI ends, before relaxing and in one cell of its face, in K₂O, KI at 2.6 Å", "Co₂Si ends, before relaxing and in one cell of its face, in CoSi, Co at 1.1 Å, Co at 1.5 Å, CoSi at 2.4 Å"], "other_endings": ["in the same DFT with K₃OI ending in KI, K₂O at 2.6 Å, which ranks 1.23 J/m² behind: electron barrier 1.66 eV, hole barrier 0.70 eV, dipole +1.87 eV and work of separation 0.50 J/m², with a bare ionisation energy of 3.65 eV for K₃OI and Co–I nearest across (its joined cell's furthest atom, of I, moved 0.67 Å; less sure, for a field in a slab)"], "bonding": "shortest distance across 1.71 Å (Si–O, the film's atom first); contacts within 1.17 times their covalent radii and 0.7 Å of both atoms' shortest: Si–O 1.8 per nm² at 1.71–1.73 Å, Co–O 2.7 per nm² at 1.79–2.07 Å, Co–K 16.3 per nm² at 2.99–3.69 Å, Si–K 7.2 per nm² at 3.12–3.40 Å", "structure": {"cell_A": [[5.258, 5.258, 0.0], [-10.516, 10.516, 0.0], [0.0, 0.0, 46.08]], "symbols": "K I K K O K I K K O K I K K O K I K K O K I K K O K I K K O K I K K O K I K K O K I K K O K I K K O K I K K O K I K K O K I K K O K I K K O K I K K O K I K K O Co Si Co Co Si Co Co Si Co Co Si Co Co Si Co Co Si Co Co Si Co Co Si Co Co Si Co Co Si Co Co Si Co Co Si Co Co Si Co Co Si Co Co Si Co Co Si Co Co Si Co Co Si Co Co Si Co Co Si Co Co Si Co Co Si Co Co Si Co Co Si Co Co Si Co Co Si Co Co Si Co Co Si Co Co Si Co Co Si Co Co Si Co Co Si Co Co Si Co Co Si Co Co Si Co Co Si Co Co Si Co Co Si Co Co Si Co Co Si Co Co Si Co Co Si Co Co Si Co Co Si Co Co Si Co Co Si Co Co Si Co Co Si Co", "substrate_atoms": 80, "positions_from_the_learned_potential_A": [[-2.63, 7.89, 6.58], [-0.0, 10.52, 6.67], [-5.25, 7.89, 9.16], [-2.63, 5.26, 9.17], [-2.62, 7.89, 9.1], [-2.63, 7.89, 11.76], [-5.26, 5.26, 11.76], [-5.26, 7.89, 14.39], [-2.63, 5.26, 14.39], [-2.63, 7.89, 14.39], [-2.63, 7.89, 17.02], [-5.26, 5.26, 17.02], [-5.26, 7.89, 19.65], [-2.63, 5.26, 19.65], [-2.63, 7.89, 19.65], [-2.61, 7.87, 22.11], [0.03, 10.48, 22.24], [-5.26, 7.85, 24.81], [-2.68, 5.23, 24.9], [-2.59, 7.85, 25.69], [-7.88, 7.89, 6.58], [-5.26, 10.52, 6.67], [-5.25, 13.15, 9.16], [-2.63, 10.52, 9.17], [-7.88, 7.89, 9.1], [-7.89, 7.89, 11.76], [-5.26, 10.52, 11.76], [-5.26, 13.15, 14.39], [-2.63, 10.52, 14.39], [-7.89, 7.89, 14.39], [-7.89, 7.89, 17.02], [-5.26, 10.52, 17.02], [-5.26, 13.15, 19.65], [-2.63, 10.52, 19.65], [-7.89, 7.89, 19.65], [-2.64, 13.15, 22.26], [-5.21, 10.46, 22.21], [-5.24, 13.1, 24.8], [-2.59, 10.51, 24.81], [-2.56, 13.08, 24.94], [-7.88, 13.15, 6.58], [5.25, 5.26, 6.67], [0.01, 2.64, 9.16], [-7.89, 10.52, 9.17], [-7.88, 13.15, 9.1], [2.63, 2.63, 11.76], [0.0, 0.0, 11.76], [0.0, 2.63, 14.39], [-7.89, 10.52, 14.39], [2.63, 2.63, 14.39], [2.63, 2.63, 17.02], [0.0, 0.0, 17.02], [0.0, 2.63, 19.65], [-7.89, 10.52, 19.65], [2.63, 2.63, 19.65], [2.61, 2.64, 22.24], [5.24, 5.27, 22.23], [0.02, 2.65, 24.88], [-7.84, 10.5, 24.81], [2.58, 2.68, 24.85], [-2.63, 2.63, 6.58], [-0.0, 5.26, 6.67], [0.01, 7.89, 9.16], [2.62, 5.26, 9.17], [-2.62, 2.63, 9.1], [2.63, 7.89, 11.76], [0.0, 5.26, 11.76], [-0.0, 7.89, 14.39], [2.63, 5.26, 14.39], [2.63, 7.89, 14.39], [2.63, 7.89, 17.02], [0.0, 5.26, 17.02], [-0.0, 7.89, 19.65], [2.63, 5.26, 19.65], [2.63, 7.89, 19.65], [2.66, 7.85, 22.22], [-0.04, 5.29, 22.24], [0.03, 7.93, 24.9], [2.61, 5.24, 24.88], [2.7, 7.82, 25.27], [-4.41, 7.03, 39.5], [-2.73, 5.35, 39.36], [-3.99, 9.25, 38.64], [-2.21, 7.46, 38.26], [-4.35, 6.97, 37.35], [-2.51, 5.14, 37.11], [-3.52, 8.77, 36.28], [-1.65, 6.91, 36.02], [-3.78, 6.4, 35.22], [-2.03, 4.65, 34.76], [-3.38, 8.63, 34.01], [-1.75, 7.0, 33.75], [-4.26, 6.89, 32.84], [-2.62, 5.25, 32.59], [-3.98, 9.24, 31.81], [-2.23, 7.48, 31.38], [-4.34, 7.03, 30.58], [-2.46, 5.09, 30.34], [-3.54, 8.8, 29.39], [-1.62, 6.87, 29.29], [-3.73, 6.41, 28.39], [-1.97, 4.64, 27.98], [-3.24, 8.49, 27.15], [-1.55, 6.8, 27.12], [-0.9, 3.53, 39.5], [0.78, 1.85, 39.36], [-0.49, 5.74, 38.64], [1.3, 3.95, 38.26], [-0.84, 3.47, 37.35], [1.0, 1.63, 37.11], [-0.01, 5.27, 36.28], [1.85, 3.4, 36.02], [-0.27, 2.9, 35.22], [-9.04, 11.66, 34.76], [0.13, 5.13, 34.01], [1.76, 3.49, 33.75], [-0.75, 3.38, 32.84], [0.88, 1.74, 32.59], [-0.46, 5.72, 31.83], [1.29, 3.97, 31.35], [-0.84, 3.45, 30.54], [1.03, 1.68, 30.28], [0.06, 5.2, 29.47], [1.85, 3.41, 28.97], [-0.3, 2.9, 28.25], [-8.96, 11.67, 27.93], [0.14, 5.12, 27.21], [2.59, 2.66, 26.64], [-7.92, 10.54, 39.5], [-6.24, 8.86, 39.36], [-7.5, 12.75, 38.64], [-5.71, 10.96, 38.26], [-7.85, 10.48, 37.35], [-6.02, 8.64, 37.11], [-7.02, 12.28, 36.28], [-5.16, 10.41, 36.02], [-7.28, 9.91, 35.22], [-5.53, 8.16, 34.76], [-6.89, 12.14, 34.01], [-5.25, 10.51, 33.75], [-7.76, 10.39, 32.84], [-6.13, 8.76, 32.59], [-7.49, 12.75, 31.83], [-5.75, 11.0, 31.41], [-7.89, 10.51, 30.58], [-6.01, 8.61, 30.32], [-6.99, 12.25, 29.47], [-5.2, 10.46, 29.33], [-7.31, 9.85, 28.36], [-5.56, 8.0, 27.92], [-6.47, 11.73, 27.36], [-4.89, 10.15, 27.23], [-1.78, 9.66, 39.5], [-0.1, 7.98, 39.36], [-1.36, 11.88, 38.64], [0.42, 10.09, 38.26], [-1.72, 9.6, 37.35], [0.12, 7.76, 37.11], [-0.89, 11.4, 36.28], [0.98, 9.54, 36.02], [-1.15, 9.03, 35.22], [0.6, 7.28, 34.76], [-0.75, 11.26, 34.01], [0.88, 9.63, 33.75], [-1.63, 9.52, 32.84], [0.0, 7.88, 32.59], [-1.35, 11.87, 31.84], [0.39, 10.12, 31.43], [-1.77, 9.6, 30.58], [0.16, 7.72, 30.34], [-0.81, 11.33, 29.51], [0.94, 9.58, 29.38], [-1.16, 8.99, 28.39], [0.62, 7.23, 27.98], [-0.48, 10.99, 27.31], [1.13, 9.38, 27.3], [1.72, 6.16, 39.5], [3.4, 4.48, 39.36], [2.14, 8.37, 38.64], [3.93, 6.58, 38.26], [1.79, 6.09, 37.35], [3.62, 4.26, 37.11], [2.62, 7.9, 36.28], [4.48, 6.03, 36.02], [2.36, 5.53, 35.22], [-6.41, 14.29, 34.76], [2.75, 7.76, 34.01], [4.39, 6.12, 33.75], [1.88, 6.01, 32.84], [3.51, 4.37, 32.59], [2.16, 8.36, 31.82], [3.89, 6.63, 31.4], [1.81, 6.1, 30.54], [3.58, 4.22, 30.28], [-2.64, 2.64, 29.37], [4.45, 6.06, 29.34], [2.36, 5.56, 28.25], [-6.41, 14.22, 27.93], [-2.39, 2.39, 26.95], [-0.63, 0.64, 27.23], [-5.29, 13.17, 39.5], [-3.61, 11.49, 39.36], [-4.87, 15.38, 38.64], [-3.08, 13.59, 38.26], [-5.22, 13.11, 37.35], [-3.39, 11.27, 37.11], [-4.4, 14.91, 36.28], [-2.53, 13.04, 36.02], [-4.66, 12.54, 35.22], [-2.9, 10.79, 34.76], [-4.26, 14.77, 34.01], [-2.62, 13.13, 33.75], [-5.13, 13.02, 32.84], [-3.5, 11.38, 32.59], [-4.86, 15.38, 31.82], [-3.1, 13.61, 31.33], [-5.25, 13.14, 30.58], [-3.35, 11.26, 30.32], [-4.4, 14.92, 29.49], [-2.43, 12.94, 29.12], [-4.59, 12.56, 28.36], [-2.74, 10.81, 27.92], [-4.21, 14.73, 27.31], [-2.65, 13.16, 26.75]], "relaxed_positions_A": [[-2.63, 7.89, 6.58], [-0.0, 10.52, 6.67], [-5.25, 7.89, 9.16], [-2.63, 5.26, 9.17], [-2.62, 7.89, 9.1], [-2.63, 7.89, 11.76], [-5.26, 5.26, 11.76], [-5.26, 7.89, 14.39], [-2.63, 5.26, 14.39], [-2.63, 7.89, 14.39], [-2.63, 7.89, 17.02], [-5.26, 5.26, 17.02], [-5.26, 7.89, 19.65], [-2.63, 5.26, 19.65], [-2.63, 7.89, 19.65], [-2.63, 7.89, 22.15], [0.03, 10.48, 22.18], [-5.3, 7.88, 24.85], [-2.7, 5.22, 24.94], [-2.62, 7.88, 25.64], [-7.88, 7.89, 6.58], [-5.26, 10.52, 6.67], [-5.25, 13.15, 9.16], [-2.63, 10.52, 9.17], [-7.88, 7.89, 9.1], [-7.89, 7.89, 11.76], [-5.26, 10.52, 11.76], [-5.26, 13.15, 14.39], [-2.63, 10.52, 14.39], [-7.89, 7.89, 14.39], [-7.89, 7.89, 17.02], [-5.26, 10.52, 17.02], [-5.26, 13.15, 19.65], [-2.63, 10.52, 19.65], [-7.89, 7.89, 19.65], [-2.65, 13.16, 22.25], [-5.22, 10.48, 22.14], [-5.24, 13.09, 24.82], [-2.62, 10.56, 24.85], [-2.6, 13.12, 24.9], [-7.88, 13.15, 6.58], [5.25, 5.26, 6.67], [0.01, 2.64, 9.16], [-7.89, 10.52, 9.17], [-7.88, 13.15, 9.1], [2.63, 2.63, 11.76], [0.0, 0.0, 11.76], [0.0, 2.63, 14.39], [-7.89, 10.52, 14.39], [2.63, 2.63, 14.39], [2.63, 2.63, 17.02], [0.0, 0.0, 17.02], [0.0, 2.63, 19.65], [-7.89, 10.52, 19.65], [2.63, 2.63, 19.65], [2.62, 2.64, 22.25], [5.24, 5.28, 22.18], [0.03, 2.65, 24.92], [-7.83, 10.49, 24.82], [2.59, 2.67, 24.82], [-2.63, 2.63, 6.58], [-0.0, 5.26, 6.67], [0.01, 7.89, 9.16], [2.62, 5.26, 9.17], [-2.62, 2.63, 9.1], [2.63, 7.89, 11.76], [0.0, 5.26, 11.76], [0.0, 7.89, 14.39], [2.63, 5.26, 14.39], [2.63, 7.89, 14.39], [2.63, 7.89, 17.02], [0.0, 5.26, 17.02], [0.0, 7.89, 19.65], [2.63, 5.26, 19.65], [2.63, 7.89, 19.65], [2.67, 7.85, 22.26], [-0.05, 5.31, 22.22], [0.04, 7.96, 24.94], [2.61, 5.23, 24.92], [2.69, 7.82, 25.27], [-4.4, 7.03, 39.53], [-2.73, 5.35, 39.38], [-3.99, 9.24, 38.66], [-2.2, 7.45, 38.29], [-4.34, 6.97, 37.38], [-2.51, 5.13, 37.13], [-3.51, 8.77, 36.3], [-1.65, 6.9, 36.05], [-3.77, 6.4, 35.24], [-2.02, 4.65, 34.78], [-3.38, 8.63, 34.03], [-1.74, 7.0, 33.77], [-4.25, 6.88, 32.86], [-2.62, 5.25, 32.61], [-3.96, 9.22, 31.83], [-2.21, 7.47, 31.37], [-4.34, 7.04, 30.6], [-2.47, 5.09, 30.36], [-3.57, 8.83, 29.38], [-1.56, 6.82, 29.28], [-3.72, 6.44, 28.39], [-1.97, 4.66, 28.01], [-3.24, 8.49, 27.14], [-1.57, 6.83, 27.08], [-0.9, 3.53, 39.53], [0.78, 1.85, 39.38], [-0.48, 5.74, 38.66], [1.3, 3.95, 38.29], [-0.84, 3.46, 37.38], [1.0, 1.63, 37.13], [-0.01, 5.26, 36.3], [1.86, 3.4, 36.05], [-0.27, 2.9, 35.24], [-9.03, 11.66, 34.78], [0.13, 5.13, 34.03], [1.76, 3.49, 33.77], [-0.75, 3.38, 32.86], [0.89, 1.74, 32.61], [-0.45, 5.71, 31.84], [1.31, 3.95, 31.38], [-0.85, 3.43, 30.56], [1.03, 1.69, 30.3], [0.1, 5.16, 29.49], [1.85, 3.41, 28.93], [-0.32, 2.91, 28.25], [-8.96, 11.69, 27.94], [0.12, 5.14, 27.24], [2.64, 2.62, 26.61], [-7.91, 10.54, 39.53], [-6.23, 8.86, 39.38], [-7.49, 12.75, 38.66], [-5.71, 10.96, 38.29], [-7.85, 10.47, 37.38], [-6.01, 8.64, 37.13], [-7.02, 12.27, 36.3], [-5.15, 10.41, 36.05], [-7.28, 9.91, 35.24], [-5.53, 8.15, 34.78], [-6.88, 12.14, 34.03], [-5.25, 10.5, 33.77], [-7.76, 10.39, 32.86], [-6.13, 8.75, 32.61], [-7.48, 12.73, 31.84], [-5.74, 10.99, 31.43], [-7.89, 10.51, 30.6], [-6.02, 8.61, 30.33], [-6.99, 12.24, 29.47], [-5.22, 10.48, 29.34], [-7.32, 9.85, 28.37], [-5.56, 7.98, 27.93], [-6.45, 11.7, 27.34], [-4.87, 10.13, 27.25], [-1.78, 9.66, 39.53], [-0.1, 7.98, 39.38], [-1.36, 11.87, 38.66], [0.43, 10.08, 38.29], [-1.71, 9.6, 37.38], [0.12, 7.76, 37.13], [-0.89, 11.4, 36.3], [0.98, 9.53, 36.05], [-1.15, 9.03, 35.24], [0.61, 7.28, 34.78], [-0.75, 11.26, 34.03], [0.89, 9.63, 33.77], [-1.62, 9.51, 32.86], [0.01, 7.88, 32.61], [-1.34, 11.86, 31.86], [0.4, 10.12, 31.46], [-1.78, 9.6, 30.6], [0.17, 7.72, 30.36], [-0.8, 11.32, 29.54], [0.9, 9.61, 29.4], [-1.18, 8.98, 28.39], [0.6, 7.23, 28.01], [-0.45, 10.96, 27.33], [1.17, 9.34, 27.34], [1.73, 6.15, 39.53], [3.41, 4.47, 39.38], [2.15, 8.37, 38.66], [3.93, 6.58, 38.29], [1.79, 6.09, 37.38], [3.63, 4.26, 37.13], [2.62, 7.89, 36.3], [4.49, 6.03, 36.05], [2.36, 5.52, 35.24], [-6.4, 14.29, 34.78], [2.76, 7.75, 34.03], [4.39, 6.12, 33.77], [1.88, 6.01, 32.86], [3.51, 4.37, 32.61], [2.17, 8.34, 31.83], [3.91, 6.61, 31.41], [1.82, 6.11, 30.56], [3.57, 4.23, 30.3], [-2.68, 2.68, 29.37], [4.45, 6.07, 29.34], [2.35, 5.57, 28.25], [-6.44, 14.22, 27.94], [-2.37, 2.37, 26.96], [-0.65, 0.64, 27.23], [-5.28, 13.16, 39.53], [-3.6, 11.49, 39.38], [-4.87, 15.38, 38.66], [-3.08, 13.59, 38.29], [-5.22, 13.1, 37.38], [-3.38, 11.27, 37.13], [-4.39, 14.9, 36.3], [-2.52, 13.04, 36.05], [-4.65, 12.53, 35.24], [-2.9, 10.78, 34.78], [-4.25, 14.77, 34.03], [-2.62, 13.13, 33.77], [-5.13, 13.02, 32.86], [-3.5, 11.38, 32.61], [-4.85, 15.37, 31.83], [-3.08, 13.6, 31.33], [-5.25, 13.15, 30.6], [-3.35, 11.27, 30.33], [-4.42, 14.93, 29.48], [-2.41, 12.93, 29.07], [-4.6, 12.57, 28.37], [-2.72, 10.82, 27.93], [-4.23, 14.75, 27.3], [-2.68, 13.2, 26.75]], "largest_force_eV_per_A": 0.028}, "notes_on_the_results": {"warnings": ["The Fermi level has reached r²SCAN's own conduction band, whose carriers hold it back, so the barriers are less sure. The edges are read just behind the relaxed atoms.", "A negative barrier's size isn't reliable, since the edges were corrected after the charge had settled, and the k-mesh misses the band's extremum. It means that there is little or no barrier, and that the other is about the gap.", "The joined cell has rearranged, moving an atom of Co in Co₂Si by 1.3 Å, and another search could end elsewhere.", "Co₂Si relaxed to a volume 6% under that of the measured structure from which it started."]}, "run_times": ["structure search with the learned potential PET-MAD and D3 (224 atoms): 553 s on 16 vCPUs (AMD EPYC).", "r²SCAN+rVV10 potentials and edges of a bulk crystal in our DFT code (5 atoms): 9 s on 16 vCPUs (AMD EPYC).", "HSE06 band edges of a bulk crystal in our DFT code (5 atoms): 16 s on 16 vCPUs (Intel Xeon).", "r²SCAN+rVV10 relaxation of a slab in our DFT code, 5 runs (80 to 224 atoms): 58 to 1,748 s each on 16 vCPUs (AMD EPYC, Intel Xeon).", "r²SCAN+rVV10 single point of a slab in our DFT code, 4 runs (80 to 224 atoms): 50 to 604 s each on 16 vCPUs (AMD EPYC, Intel Xeon).", "r²SCAN+rVV10 single point of a slab in our DFT code (224 atoms): 1,087 s on 60 vCPUs (Intel Xeon).", "r²SCAN+rVV10 single point of a slab in our DFT code, with no result as it stopped with an error, 2 runs: 994 to 1,101 s each on 16 vCPUs (AMD EPYC, Intel Xeon)."]}